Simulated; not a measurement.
{"formula": "Sr3Ti2MoO9", "space_group": "C2/m", "property": "Bader charges", "method": {"name": "r²SCAN+U (U = 1.4 eV on Ti and 2.7 eV on Mo), with Bader's analysis of the density", "program": "our DFT code", "known_error": "In our tests on over 100 crystals, our DFT code's and VASP's mean charges of an element differed by 0.01 e in the median, and by about 0.3 e at most, in perchlorates, where our DFT code's match a calculation with all the electrons."}, "notes": ["A Bader charge is not an oxidation state: in a salt it's usually smaller, and in an alloy it also counts how the atoms share the space.", "Our own script averages the atoms' charges, and gives any maximum of the density on a bond between two like atoms of a non-metal or metalloid to those atoms.", "The remaining notes are on the crystal's structure and ground state.", "The gap in r²SCAN+U may be too narrow, but a U on Mo or W can also open a gap in a crystal that is really a metal.", "r²SCAN+U can choose the wrong magnetic order, or give one to a crystal that really has none.", "With a U, an order of the d orbitals can distort a crystal far more than it really does."], "structure": {"cell": {"a": 9.687, "b": 5.559, "c": 6.848, "beta": 90.68}, "sites": [["Sr", "2a", 0, 0, 0], ["Sr", "4i", 0.3334, 0, 0.6704], ["Ti", "4i", 0.3325, 0, 0.164], ["Mo", "2c", 0, 0, 0.5], ["O", "2b", 0, 0.5, 0], ["O", "4e", 0.25, 0.25, 0], ["O", "4i", 0.1739, 0, 0.3296], ["O", "8j", 0.0809, 0.2522, 0.6713]], "relaxed_in": "r²SCAN+U (U = 1.4 eV on Ti and 2.7 eV on Mo)", "starting_structure": "a calculated one from the Alexandria database"}, "values": {"mean_charges_e": {"Sr": 1.64, "Ti": 2.37, "Mo": 2.37, "O": -1.34}, "mean_basin_volumes_Å3": {"Sr": 15.8, "Ti": 6.6, "Mo": 9.9, "O": 12.6}}, "ground_state": {"method": "r²SCAN+U", "program": "our DFT code", "energy_above_hull_meV_per_atom": 7, "magnetic_order": "antiferromagnetic"}, "notes_on_the_results": {"notes": ["The remaining notes are on the crystal's structure and ground state.", "The crystal's relaxation began in space group P-3m1 with 15 atoms in the primitive cell, and didn't keep that symmetry."]}, "run_times": {"this_property": ["Our DFT code, r²SCAN+U single point with Bader charges (30 atoms, 120 k-points, spin-polarised): 55 s on 16 vCPUs (AMD EPYC)."]}}